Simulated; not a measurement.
{"material": "amorphous Ge₂₀Te₇₄Se₆", "nominal_atomic_percent": {"Ge": 20.0, "Se": 6.0, "Te": 74.0}, "how_its_cells_were_made": "A learned potential (a NEP) cooled 6 melts of about 100 atoms (starting temperature 1200 K) at 0.7 K/ps, under 0.3 GPa, and another, PET-MAD, annealed them. VASP, in r²SCAN+rVV10 without spin, then relaxed each glass's atoms and volume at 0 K. The melts were cooled under a load, which was chosen to bring six trial glasses near their measured densities. So fast a quench leaves more disorder than a real glass has, and the composition may really crystallise or unmix.", "cell": "Number 4 of 6. One cell's values scatter about the glass's.", "atoms_in_the_cell": {"Ge": 20, "Se": 6, "Te": 74}, "structure": {"method": "A learned potential's quench, last relaxed in r²SCAN+rVV10 by our DFT code.", "cubic_cell_side_angstrom": 15.199, "positions_angstrom": {"Ge": [[1.64, 3.16, 6.41], [6.27, 7.14, 11.46], [8.7, 6.91, 11.89], [10.77, 6.54, 3.84], [9.61, 14.94, 9.4], [12.01, 7.76, 9.95], [2.89, 8.42, 6.88], [4.61, 10.51, 9.34], [6.6, 4.46, 14.01], [2.65, 0.9, 0.3], [6.55, 0.81, 7.67], [4.18, 13.08, 6.88], [5.76, 8.31, 9.34], [5.77, 14.49, 14.72], [12.31, 9.6, 2.03], [11.05, 2.74, 1.11], [1.05, 7.97, 14.07], [13.9, 14.82, 0.43], [9.3, 2.93, 4.21], [12.59, 1.03, 3.54]], "Se": [[13.16, 2.96, 2.35], [13.12, 6.4, 3.44], [4.17, 0.7, 13.62], [13.88, 14.35, 2.78], [8.63, 14.97, 7.23], [5.96, 11.82, 7.83]], "Te": [[8.88, 12.44, 1.98], [9.09, 11.44, 5.98], [11.89, 12.76, 11.96], [0.04, 3.87, 11.17], [8.09, 2.45, 14.92], [4.23, 6.57, 8.15], [9.8, 6.25, 6.27], [2.17, 10.13, 8.66], [4.45, 12.0, 11.46], [0.38, 6.02, 8.4], [0.99, 13.71, 12.52], [7.7, 13.57, 13.18], [11.45, 0.2, 14.89], [2.11, 4.25, 13.12], [6.73, 3.28, 4.75], [12.55, 13.16, 7.16], [11.65, 11.32, 0.22], [13.86, 10.78, 7.67], [9.52, 4.8, 2.31], [11.53, 4.32, 14.14], [2.84, 11.78, 5.01], [6.8, 10.97, 13.59], [14.4, 3.87, 7.09], [0.41, 7.79, 6.26], [12.6, 1.13, 6.16], [7.42, 7.7, 5.77], [3.14, 2.78, 8.5], [9.15, 4.78, 10.45], [4.36, 9.5, 4.98], [6.76, 3.42, 7.46], [3.18, 14.25, 2.12], [9.96, 12.42, 10.01], [8.45, 9.9, 0.59], [10.15, 9.03, 3.47], [8.12, 8.81, 8.56], [3.84, 2.84, 1.9], [12.81, 7.21, 1.04], [4.51, 12.43, 0.48], [5.08, 7.84, 13.74], [1.73, 4.58, 2.75], [5.7, 0.24, 10.06], [10.79, 3.35, 6.3], [0.18, 1.57, 14.55], [14.33, 12.52, 14.43], [14.22, 9.34, 13.17], [5.11, 0.0, 5.67], [11.36, 12.47, 4.76], [8.11, 1.21, 10.96], [7.27, 12.49, 4.14], [11.89, 8.88, 7.53], [1.43, 1.25, 4.66], [6.08, 9.17, 1.98], [0.94, 8.41, 2.9], [11.78, 1.15, 9.51], [10.54, 8.72, 11.92], [12.64, 2.06, 13.06], [8.25, 6.48, 14.47], [2.41, 13.93, 8.61], [1.93, 11.08, 12.22], [5.88, 4.53, 11.42], [1.3, 1.63, 10.19], [2.26, 9.38, 0.69], [11.82, 5.17, 9.84], [14.33, 10.38, 3.53], [0.68, 14.49, 6.5], [0.3, 5.54, 14.73], [6.55, 0.93, 1.45], [13.74, 14.49, 10.69], [3.07, 4.94, 5.13], [2.77, 7.86, 12.07], [9.98, 0.63, 3.13], [14.51, 7.95, 10.74], [6.4, 6.74, 3.18], [4.45, 5.15, 0.21]]}}, "density": {"method": "The volume that VASP's r²SCAN+rVV10 gave after the learned potential's quench.", "known_error": "It was about 4% under the measured density in 32 chalcogenide glasses and films.", "g_per_cm3": 5.38}, "thermal_conductivity": {"method": "Calculated by the harmonic theory of Allen and Feldman, in r²SCAN+rVV10 without spin, by our plane-wave PAW DFT code. That relaxed the cell's atoms again at its volume, to 0.003 eV/Å, and found its force constants by perturbation theory, at 300 eV and Γ. They were interpolated to 4×4×4 wavevectors, with the long-ranged forces of the Born charges. A mode's diffusivity sums its couplings to the others by the heat flux, and we gave that sum's delta function a Gaussian's standard deviation of 0.27 meV, which is four spacings of the lower half of the modes. The modes have Bose–Einstein statistics, and the structure is frozen at every temperature. Anharmonicity, the long free paths of sound waves, any electrons' heat and a film's interfaces are left out.", "known_error": "It usually reads low, and it failed its check on changes. For about 35 chalcogenide glasses and films at room temperature, it gave a median of about 0.75 of the measured value, and 0.6 to 1.15 for eight in ten. Most bulk selenides read about 0.7, as did Ge₂Sb₂Te₅, the best-measured film, while one laboratory's films and two Te-rich glasses mostly read high. It followed the changes among bulk Ge–Ga–Se glasses, but among like tellurides it did worse than assuming none. Other temperatures are unchecked, and many such glasses soften or crystallise below 600 K.", "at_300_k_w_per_m_k": 0.12, "along_x_y_and_z_at_300_k_w_per_m_k": [0.117, 0.125, 0.119], "by_temperature_w_per_m_k": {"100 K": 0.114, "150 K": 0.118, "200 K": 0.119, "250 K": 0.12, "300 K": 0.12, "400 K": 0.121, "500 K": 0.121, "600 K": 0.121}}, "dielectric_response": {"method": "Perturbation theory in r²SCAN+rVV10 by our DFT code, on one shifted k-point, with the ions' part from the harmonic modes at Γ. One soft mode can dominate that part in a cell.", "known_error": "These weren't checked against measurements, and defect levels in a quenched cell's gap can inflate them. In 99 chalcogenide cells the electronic constant was a median 6% above that of a method in VASP, and the static one 9%. In this cell, the program warned that the k-points may be too few for this response.", "electronic_dielectric_constant": 15.9, "static_dielectric_constant": 37.7, "mean_born_charges_e": {"Ge": 2.1, "Se": -1.79, "Te": -0.42}}, "run_times": ["r²SCAN+rVV10 relaxation, perturbation theory with a field and Allen–Feldman sums in our DFT code (100 atoms): 3,447 s on 16 vCPUs (AMD EPYC)."]}